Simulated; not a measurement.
{"formula": "ZrNb3Ru4", "space_group": "Pmmm", "property": "orbital make-up of the electronic states", "method": {"name": "r²SCAN, with Löwdin's projections of the states", "program": "our DFT code", "known_error": "In our tests on 61 crystals, our DFT code and VASP agreed within 0.05 eV on a centre and 1 point on a share nine times in ten, but another choice of orbitals often changes a share by 10 to 60% of itself, and typically moves a centre by 0.1 eV, or by 0.3 for an early metal's d and 0.7 for a metal's p."}, "notes": ["Our DFT code projects the states on free atoms' orbitals, made orthogonal by Löwdin's method, and our own script averages over energy, so counts and shares are approximate.", "A shell's centre is the mean energy of the middle 80% of its filled states, over all its element's atoms, and its marks are the means around their 10% and 90% points. Its count includes its share of the bonds, so a formally empty shell has one too.", "Energies are from the Fermi level, and states are counted down to −12 eV, or −17 for Zr 4d and Nb 4d. A shell may have gaps between its marks, so its centre is a mean and needn't be a level. Weight in a distant band can pull a mark far out, and the centre too.", "Densities of states are of both spins, and are converged to about 5%, except beside narrow peaks and in dips. Those at the Fermi level are averaged over about 0.1 eV, so beside a steep edge they take in its tail.", "The rest of the states lies in shells that aren't named, such as most elements' outer s, or in no orbital, as between the atoms. Most metals' empty p shells aren't projected on, so their neighbours' counts and shares take in part of that weight."], "caution": "The crystal's structure or ground state is in some doubt; see the notes after the results.", "values": {"filled_shells": {"Zr 4d": {"electrons_per_atom": 2.9, "centre_eV": -3.35, "lower_mark_eV": -5.0, "upper_mark_eV": -1.2}, "Nb 4d": {"electrons_per_atom": 4.0, "centre_eV": -3.4, "lower_mark_eV": -5.2, "upper_mark_eV": -0.8}, "Ru 4d": {"electrons_per_atom": 7.3, "centre_eV": -3.36, "lower_mark_eV": -5.0, "upper_mark_eV": -1.5}}, "states_at_the_fermi_level_per_eV_per_atom": 1.05, "mean_states_per_eV_per_atom_in_ranges_from_the_fermi_level": {"−1.5 to 0 eV": 0.42, "−0.3 to 0 eV": 0.79, "0 to 0.3 eV": 1.24, "0 to 1.5 eV": 1.48}, "shares_at_the_fermi_level_percent": {"Nb 4d": 47, "Ru 4d": 41, "Zr 4d": 6, "the rest": 6}, "states_at_the_fermi_level_per_eV_per_atom_of_its_element": {"Zr 4d": 0.47, "Nb 4d": 1.31, "Ru 4d": 0.86}}, "structure": {"cell": {"a": 3.164, "b": 4.527, "c": 9.041}, "sites": [["Zr", "1a", 0, 0, 0], ["Nb", "1c", 0, 0, 0.5], ["Nb", "2r", 0, 0.5, 0.254], ["Ru", "1f", 0.5, 0.5, 0], ["Ru", "1h", 0.5, 0.5, 0.5], ["Ru", "2s", 0.5, 0, 0.2571]], "relaxed_in": "r²SCAN", "starting_structure": "a calculated one from the Alexandria database"}, "ground_state": {"method": "r²SCAN", "program": "our DFT code", "energy_above_hull_meV_per_atom": 81, "magnetic_order": "ferromagnetic"}, "notes_on_the_results": {"notes": ["Within 1.5 eV of the Fermi level the density of states, per eV and atom and averaged over about 0.1 eV, is highest (1.81) at +0.55 eV. Within 1.5 eV of the Fermi level it is lowest (0.29) at −0.65 eV.", "The remaining notes are on the crystal's structure and ground state.", "DFT often gives a metal weak moments that the real one lacks, so this one's may not be real.", "The ground state leaves out spin–orbit coupling, which is strong on Ru, and can change or remove the moments, and with them the order and any gap."]}, "run_times": {"this_property": ["Our DFT code, r²SCAN single point with density of states (8 atoms, 352 k-points, 2,520-point k-mesh for the density of states, spin-polarised): 51 s on 16 vCPUs (AMD EPYC)."]}}